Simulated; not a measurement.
{"formula": "LaYAlSi", "space_group": "Amm2", "property": "orbital make-up of the electronic states", "method": {"name": "r²SCAN, with Löwdin's projections of the states", "program": "our DFT code", "known_error": "In our tests on 61 crystals, our DFT code and VASP agreed within 0.05 eV on a centre and 1 point on a share nine times in ten, but another choice of orbitals often changes a share by 10 to 60% of itself, and typically moves a centre by 0.1 eV, or by 0.3 for an early metal's d and 0.7 for a metal's p."}, "notes": ["Our DFT code projects the states on free atoms' orbitals, made orthogonal by Löwdin's method, and our own script averages over energy, so counts and shares are approximate.", "A shell's centre is the mean energy of the middle 80% of its filled states, over all its element's atoms, and its marks are the means around their 10% and 90% points. Its count includes its share of the bonds, so a formally empty shell has one too.", "Energies are from the Fermi level, and states are counted down to −12 eV, or −17 for La 5d, Y 4d, Al 3p and Si 3p. A shell may have gaps between its marks, so its centre is a mean and needn't be a level. Weight in a distant band can pull a mark far out, and the centre too.", "Densities of states are of both spins, and are converged to about 5%, except beside narrow peaks and in dips. Those at the Fermi level are averaged over about 0.1 eV, so beside a steep edge they take in its tail.", "The rest of the states lies in shells that aren't named, such as most elements' outer s, or in no orbital, as between the atoms. Most metals' empty p shells aren't projected on, so their neighbours' counts and shares take in part of that weight.", "The d shells of La and Y are wide enough to take in part of the neighbours' states, so their weight in the filled states and at the Fermi level can be too high.", "The f shell of La is empty in the free atom, so its count is mixed in from other states, and its weight in the filled states and at the Fermi level depends much on the projection."], "caution": "The crystal's structure or ground state is in some doubt; see the notes after the results.", "structure": {"cell": {"a": 4.068, "b": 4.472, "c": 11.273}, "sites": [["La", "2a", 0, 0, 0], ["Y", "2b", 0.5, 0, 0.2822], ["Al", "2b", 0.5, 0, 0.5814], ["Si", "2a", 0, 0, 0.718]], "relaxed_in": "r²SCAN", "starting_structure": "a calculated one from the Alexandria database"}, "values": {"filled_shells": {"La 5d": {"electrons_per_atom": 2.3, "centre_eV": -1.66, "lower_mark_eV": -5.2, "upper_mark_eV": -0.3}, "La 4f": {"electrons_per_atom": 0.1, "centre_eV": -1.4, "lower_mark_eV": -3.9, "upper_mark_eV": -0.2}, "Y 4d": {"electrons_per_atom": 1.9, "centre_eV": -1.75, "lower_mark_eV": -6.0, "upper_mark_eV": -0.3}, "Al 3p": {"electrons_per_atom": 2.2, "centre_eV": -2.31, "lower_mark_eV": -7.9, "upper_mark_eV": -0.6}, "Si 3p": {"electrons_per_atom": 3.1, "centre_eV": -2.44, "lower_mark_eV": -5.0, "upper_mark_eV": -1.2}}, "states_at_the_fermi_level_per_eV_per_atom": 0.51, "mean_states_per_eV_per_atom_in_ranges_from_the_fermi_level": {"−1.5 to 0 eV": 0.7, "−0.3 to 0 eV": 0.5, "0 to 0.3 eV": 0.67, "0 to 1.5 eV": 0.62}, "shares_at_the_fermi_level_percent": {"Y 4d": 37, "La 5d": 35, "Al 3p": 12, "Si 3p": 5, "La 4f": 3, "the rest": 8}, "states_at_the_fermi_level_per_eV_per_atom_of_its_element": {"La 5d": 0.72, "La 4f": 0.057, "Y 4d": 0.76, "Al 3p": 0.24, "Si 3p": 0.11}}, "ground_state": {"method": "r²SCAN", "program": "our DFT code", "energy_above_hull_meV_per_atom": 32, "magnetic_order": "ferromagnetic", "kind_of_order_is_decided_in_this_method": false}, "notes_on_the_results": {"notes": ["Within 1.5 eV of the Fermi level the density of states, per eV and atom and averaged over about 0.1 eV, is highest (0.97) at −1.40 eV. It stays above half of that from −2.58 to −0.18 eV, which reaches beyond those 1.5 eV. Within 1.5 eV of the Fermi level it is lowest (0.47) at −0.10 eV.", "The remaining notes are on the crystal's structure and ground state.", "The magnetic order is undecided, since a rougher run with opposed spins, which are slight within the atomic spheres, ended near or below parallel spins and wasn't followed up. DFT often gives a metal weak moments that the real one lacks, so this one's may not be real."]}, "run_times": {"this_property": ["Our DFT code, r²SCAN single point with density of states, 2 runs (4 atoms, 16×16×16 k-mesh for the density of states, spin-polarised): 66 s (9×9×9 k-mesh) and 91 s (13×13×13 k-mesh) on 16 vCPUs (AMD EPYC)."]}}